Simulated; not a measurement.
{"formula": "AlOCl", "space_group": "Pmmn", "property": "orbital make-up of the electronic states", "method": {"name": "r²SCAN+rVV10, with Löwdin's projections of the states", "program": "our DFT code", "known_error": "In our tests on 61 crystals, our DFT code and VASP agreed within 0.05 eV on a centre and 1 point on a share nine times in ten, but another choice of orbitals often changes a share by 10 to 60% of itself, and typically moves a centre by 0.1 eV, or by 0.3 for an early metal's d and 0.7 for a metal's p."}, "notes": ["Our DFT code projects the states on free atoms' orbitals, made orthogonal by Löwdin's method, and our own script averages over energy, so counts and shares are approximate.", "A shell's centre is the mean energy of the middle 80% of its filled states, over all its element's atoms, and its marks are the means around their 10% and 90% points. Its count includes its share of the bonds, so a formally empty shell has one too.", "What a shell has below the lowest energy that is counted, as in the 2s bands of N, O and F, is left out, so its count can be short.", "Energies are from the valence-band top, and states are counted down to −12 eV. A shell may have gaps between its marks, so its centre is a mean and needn't be a level. Weight in a distant band can pull a mark far out, and the centre too.", "The shares of the highest filled and the lowest empty state are means over any states that are degenerate with them. Those within 0.3 eV can differ, since a flatter band nearby can outweigh that state.", "The remaining notes are on the crystal's structure and ground state.", "The gap in r²SCAN+rVV10 is typically 20 to 30% too narrow, by our tests."], "caution": "Some of these results are doubtful; see the notes after them.", "values": {"filled_shells": {"Al 3p": {"electrons_per_atom": 0.7, "centre_eV": -3.58, "lower_mark_eV": -5.6, "upper_mark_eV": -1.4}, "O 2p": {"electrons_per_atom": 5.2, "centre_eV": -3.18, "lower_mark_eV": -6.1, "upper_mark_eV": -1.0}, "Cl 3p": {"electrons_per_atom": 5.4, "centre_eV": -1.55, "lower_mark_eV": -3.9, "upper_mark_eV": -0.4}}, "shares_within_0.3_eV_of_the_valence_band_top_percent": {"Cl 3p": 94, "O 2p": 4, "Al 3p": 1, "the rest": 1}, "shares_within_0.3_eV_of_the_conduction_band_bottom_percent": {"Cl 3p": 9, "Al 3p": 6, "O 2p": 1, "the rest": 85}, "shares_of_the_highest_filled_state_percent": {"Cl 3p": 98, "O 2p": 1, "the rest": 1}, "shares_of_the_lowest_empty_state_percent": {"Cl 3p": 8, "Al 3p": 2, "the rest": 89}}, "structure": {"origin_choice": 2, "cell": {"a": 3.142, "b": 3.612, "c": 7.787}, "sites": [["Al", "2a", 0.25, 0.25, 0.1056], ["O", "2b", 0.25, 0.75, 0.0496], ["Cl", "2b", 0.25, 0.75, 0.6797]], "relaxed_in": "r²SCAN+rVV10", "starting_structure": "a calculated one from the Materials Project"}, "ground_state": {"method": "r²SCAN+rVV10", "program": "our DFT code", "energy_above_hull_meV_per_atom": 5, "magnetic_order": "none"}, "notes_on_the_results": {"notes": ["The rest of the states lies in shells that aren't named, such as most elements' outer s, or in no orbital, as between the atoms. At the conduction-band bottom it is so large that the named shells are a poor description.", "The remaining notes are on the crystal's structure and ground state.", "An estimate puts this formula's other structure higher. It rests on a stored DFT result in our DFT code's r²SCAN, shifted by a fit to the scale of our DFT code's r²SCAN+rVV10. Only the shift depends on a structure that a learned potential relaxed."]}, "run_times": {"this_property": ["Our DFT code, r²SCAN+rVV10 single point with density of states (6 atoms, 224 k-points, 1,890-point k-mesh for the density of states): 7 s on 16 vCPUs (AMD EPYC)."]}}